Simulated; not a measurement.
{"formula": "URh2Ge2", "space_group": "P4/nmm", "property": "electric field gradients and quadrupole couplings", "method": {"name": "r²SCAN", "program": "dft", "known_error": "In our tests on 74 crystals, none a known magnet or with a U, 83 quadrupole couplings lay typically 10% from the measured ones, but small ones can be far off, and in four salts with nearly degenerate d orbitals Fe's Mössbauer splittings were mostly 1.6 to 3 times too large."}, "notes": ["The gradients are for atoms at rest. Vzz is the tensor's principal value of largest size. A coupling is the size of eQVzz/h, for the isotope's tabulated quadrupole moment Q (Stone, IAEA, INDC(NDS)-0833, 2021). A site's number counts its element's sites in the structure's order.", "Spin–orbit coupling is left out, which can move the gradients at and beside U. In our tests it moved some heavy elements' by next to nothing, and Bi's in Bi₂Se₃ by over half.", "The gradients are those of the magnetic state, whose order, uneven filling of the orbitals or slight distortion can give a site a gradient or an asymmetry that the structure's symmetry forbids. Where it makes a site's atoms differ, the largest is given. An NQR line leaves out the hyperfine field of that order, which would split it.", "The remaining notes are on the crystal's structure and ground state.", "A real form can lie above another if it is made at high pressure or temperature. DFT can also misrank two forms, as r²SCAN puts rutile above anatase, and hcp Co above bcc.", "A partly filled 5f shell has several states in r²SCAN, and a calculation can end in one that is up to 0.1 eV per atom above the lowest, with another gap and another ranking of the magnetic orders. In our tests, r²SCAN's volumes for metals with moments on uranium ran from 4% too small to 7% too large.", "DFT can miss strong correlation in the 5f bands of uranium, so the real states at the Fermi level may be quite different.", "r²SCAN can give a metal moments that are too large, or that the real one lacks, and can choose the wrong order."], "caution": "Some of these results are doubtful; see the notes after them.", "values": {"sites": {"U": {"Vzz_1e21_V_per_m2": null}, "Rh1": {"Vzz_1e21_V_per_m2": -1.61, "asymmetry": 0.0}, "Rh2": {"Vzz_1e21_V_per_m2": -1.86, "asymmetry": 0.0}, "Ge1": {"Vzz_1e21_V_per_m2": -7.03, "asymmetry": 0.0, "Vzz_axis": "along c", "isotope": "73Ge", "quadrupole_coupling_size_MHz": 33.3, "highest_NQR_line_MHz": 5.55}, "Ge2": {"Vzz_1e21_V_per_m2": -4.37, "asymmetry": 0.0, "Vzz_axis": "along c (towards a neighbouring Rh)", "isotope": "73Ge", "quadrupole_coupling_size_MHz": 20.7, "highest_NQR_line_MHz": 3.45}}}, "structure": {"origin_choice": 2, "cell": {"a": 4.248, "c": 9.878}, "sites": [["U", "2c", 0.25, 0.25, 0.2581], ["Rh", "2a", 0.75, 0.25, 0], ["Rh", "2c", 0.25, 0.25, 0.6266], ["Ge", "2b", 0.75, 0.25, 0.5], ["Ge", "2c", 0.25, 0.25, 0.8696]], "relaxed_in": "r²SCAN", "starting_structure": "a calculated one from the Materials Project"}, "ground_state": {"method": "r²SCAN", "program": "dft", "energy_above_hull_meV_per_atom": 7, "magnetic_order": "antiferromagnetic"}, "notes_on_the_results": {"notes": ["In 10²¹ V/m², Vzz comes out as +6.13 (asymmetry 0.00) at U. That isn't given as a value, since the f shell may be partly filled, and this calculation can't be relied on for which of its orbitals are filled.", "By Löwdin's projections, Ge1's p orbital along the axis of Vzz holds 1.02 electrons, and the two across it 0.88 each on average; Ge2's p orbital along the axis of Vzz holds 0.97 electrons, and the two across it 0.94 each on average. These counts move charge from anions to cations, so they compare only between sites with like neighbours, and to about 0.03 electron. In our tests an imbalance of under 0.2 electron followed the gradient poorly.", "At Rh1 and Rh2, a coarser mesh of k-points may change the gradient by up to a quarter, or by 0.04 × 10²¹ V/m² where it is small.", "The remaining notes are on the crystal's structure and ground state.", "The crystal lies 7 meV per atom above another structure of this formula, one from the Materials Project in space group I4/mmm.", "The ground state's moments on uranium are the spins alone, without the orbital moments that spin–orbit coupling brings. The real moments on uranium, and their order, may be quite different, and in many such metals they vanish."]}, "run_times": {"this_property": ["r²SCAN single point with electric field gradients, 2 runs (20 atoms, spin-polarised): 38 s (256 k-points) and 59 s (512 k-points) on 16 vCPUs (AMD EPYC).", "r²SCAN single point (20 atoms, 256 k-points, spin-polarised): 58 s on 16 vCPUs (AMD EPYC).", "Together these used 41 vCPU-minutes."]}}